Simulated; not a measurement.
{"formula": "Ag2SnGeS4", "space_group": "Ama2", "property": "spin–orbit splittings at the band edges", "method": {"name": "r²SCAN with spin–orbit coupling", "program": "dft", "known_error": "In our tests on 11 semiconductors with no atom heavier than tellurium, r²SCAN's split-off energies were typically 5% under the measured ones (in Carrier and Wei, arXiv:cond-mat/0403409), while its gaps are usually too narrow, and its spin splittings have had only one test against measurement (Sakano et al., arXiv:1205.3005)."}, "notes": ["The bands, and so the gap, were made self-consistent with spin–orbit coupling, with no atom moved.", "Coordinates of k are in the reciprocal axes of the conventional cell.", "The remaining notes are on the crystal's structure and ground state.", "r²SCAN puts Cu's and Ag's filled d levels too high, so such a compound's gap is typically 0.6 to 1.1 eV too narrow, and can close."], "structure": {"cell": {"a": 10.062, "b": 10.316, "c": 7.076}, "sites": [["Ag", "8c", 0.0923, 0.1215, 0], ["Sn", "4a", 0, 0, 0.4885], ["Ge", "4b", 0.25, 0.3051, 0.4172], ["S", "4b", 0.25, 0.1204, 0.5774], ["S", "4b", 0.25, 0.4626, 0.6288], ["S", "8c", 0.0644, 0.312, 0.2408]], "relaxed_in": "r²SCAN", "starting_structure": "a calculated one from the Open Quantum Materials Database"}, "values": {"r²SCAN_gap_without_the_coupling_eV": 1.86, "r²SCAN_gap_with_the_coupling_eV": 1.82, "valence_top_at": "near k = (0, 0.08, 0.67)", "conduction_bottom_at": "near k = (0, 0.06, 0.6)", "valence_spin_splitting_meV": 6, "conduction_spin_splitting_meV": 24}, "ground_state": {"method": "r²SCAN", "program": "dft", "energy_above_hull_meV_per_atom": 15, "magnetic_order": "none"}, "notes_on_the_results": {"notes": ["Without the coupling, neither edge is a threefold level that lies clear of the other bands, so no split-off energy is given.", "Spins at the valence edge: the band's two branches lie 5.6 meV apart. The edge is a valley away from the k-points at which time reversal makes them meet, so it has no linear coefficient.", "Spins at the conduction edge: the band's two branches lie 24 meV apart, with their spins along [1 0 0]. The edge is a valley away from the k-points at which time reversal makes them meet, so it has no linear coefficient. Of such points the band comes nearest to the edge at the zone-boundary point k = (0.5, 1, 0), 148 meV higher, near which its branches part by 2αk, with α of 0.30 eV Å along [1 0 0], 0.15 along [0 0 1], and next to nothing at right angles to both."]}, "run_times": {"this_property": ["r²SCAN+SOC single point with band energies (16 atoms, 32 k-points, with a search for the band edges over many further k-points): 76 s on 16 vCPUs (AMD EPYC)."]}}